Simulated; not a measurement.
{"formula": "Sc3Pt3Zn", "space_group": "Cmcm", "property": "orbital make-up of the electronic states", "method": {"name": "r²SCAN, with Löwdin's projections of the states", "program": "our DFT code", "known_error": "In our tests on 61 crystals, our DFT code and VASP agreed within 0.05 eV on a centre and 1 point on a share nine times in ten, but another choice of orbitals often changes a share by 10 to 60% of itself, and typically moves a centre by 0.1 eV, or by 0.3 for an early metal's d and 0.7 for a metal's p."}, "notes": ["Our DFT code projects the states on free atoms' orbitals, made orthogonal by Löwdin's method, and our own script averages over energy, so counts and shares are approximate.", "A shell's centre is the mean energy of the middle 80% of its filled states, over all its element's atoms, and its marks are the means around their 10% and 90% points. Its count includes its share of the bonds, so a formally empty shell has one too.", "In our tests against measurement (in arXiv:1505.05245 and arXiv:2007.11150), r²SCAN put the d states of Zn and Cd 1.6 to 3.2 eV too high.", "Energies are from the Fermi level, and states are counted down to −12 eV, or −17 for Sc 3d and Zn 3d. A shell may have gaps between its marks, so its centre is a mean and needn't be a level. Weight in a distant band can pull a mark far out, and the centre too.", "Densities of states are of both spins, and are converged to about 5%, except beside narrow peaks and in dips. Those at the Fermi level are averaged over about 0.1 eV, so beside a steep edge they take in its tail.", "The rest of the states lies in shells that aren't named, such as most elements' outer s, or in no orbital, as between the atoms. Most metals' empty p shells aren't projected on, so their neighbours' counts and shares take in part of that weight.", "The d shell of Sc is wide enough to take in part of the neighbours' states, so its weight in the filled states and at the Fermi level can be too high.", "These states are calculated without spin–orbit coupling, which would split Pt 5d."], "values": {"filled_shells": {"Sc 3d": {"electrons_per_atom": 1.8, "centre_eV": -2.53, "lower_mark_eV": -5.2, "upper_mark_eV": -0.3}, "Pt 5d": {"electrons_per_atom": 9.1, "centre_eV": -3.93, "lower_mark_eV": -5.3, "upper_mark_eV": -2.4}, "Zn 3d": {"electrons_per_atom": 10.0, "centre_eV": -7.55, "lower_mark_eV": -7.8, "upper_mark_eV": -6.8}}, "states_at_the_fermi_level_per_eV_per_atom": 0.64, "mean_states_per_eV_per_atom_in_ranges_from_the_fermi_level": {"−1.5 to 0 eV": 0.45, "−0.3 to 0 eV": 0.54, "0 to 0.3 eV": 0.66, "0 to 1.5 eV": 0.82}, "shares_at_the_fermi_level_percent": {"Sc 3d": 57, "Pt 5d": 9, "the rest": 34}, "states_at_the_fermi_level_per_eV_per_atom_of_its_element": {"Sc 3d": 0.85, "Pt 5d": 0.14, "Zn 3d": 0.008}}, "structure": {"cell": {"a": 4.09, "b": 9.72, "c": 12.961}, "sites": [["Sc", "4c", 0, 0.0392, 0.25], ["Sc", "8f", 0, 0.3089, 0.1083], ["Pt", "4c", 0, 0.7698, 0.25], ["Pt", "8f", 0, 0.4036, 0.59], ["Zn", "4a", 0, 0, 0]], "relaxed_in": "r²SCAN", "starting_structure": "a calculated one from the Alexandria database"}, "ground_state": {"method": "r²SCAN", "program": "our DFT code", "energy_above_hull_meV_per_atom": 77, "magnetic_order": "none"}, "notes_on_the_results": {"notes": ["Within 1.5 eV of the Fermi level the density of states, per eV and atom and averaged over about 0.1 eV, is highest (1.01) at +0.95 eV. Within 1.5 eV of the Fermi level it is lowest (0.39) at −0.35 eV."]}, "run_times": {"this_property": ["Our DFT code, r²SCAN single point with density of states (14 atoms, 300 k-points, 1,445-point k-mesh for the density of states): 69 s on 16 vCPUs (Intel Xeon)."]}}